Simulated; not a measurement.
{"formula": "Mg2V3O8", "space_group": "C2/m", "property": "dielectric response", "method": {"name": "r²SCAN+U (U = 1 eV on V) finite displacements for the vibrations and the Born charges, by forces and Berry phases, and HSE06 perturbation theory for the electronic permittivity, at 0 K, in its magnetic order and averaged over that order's domains", "program": "dft", "known_error": "In our tests of this method on magnetic insulators in which HSE06 gave a value, most of them with a U, the electronic permittivity was typically 5% from the measured one (12 crystals, whose mean errors reached 10%), and the static one typically 7% (15, many measured at room temperature, whose mean errors reached 21%)."}, "notes": ["Perturbation theory here doesn't take r²SCAN with spin, so the electronic permittivity is HSE06's, on the same structure.", "The indices and the reflectance, at normal incidence, hold well below the gap and above the vibrations, and the polarisability is by Clausius and Mossotti's relation. A single permittivity is a mean over directions, and the single index and the reflectance follow from the mean electronic permittivity. The principal indices are listed lowest first, and the birefringence is their spread.", "Tensors have x along a and y in the plane of a and b, and a Born tensor is that of the atom at its site's listed position, with a row for each direction of the field. An element's sites are numbered in the structure's order.", "The listed frequencies are harmonic, at Γ and transverse, with each degenerate set given once. Stability away from Γ wasn't calculated.", "The remaining notes are on the crystal's structure and ground state.", "r²SCAN+U can choose the wrong magnetic order, or give one to a crystal that really has none.", "A U can give moments to a compound with one d electron that really has none, as it does the metal SrVO₃, and VO₂, whose ions really pair."], "caution": "Some of these results are doubtful; see the notes after them.", "structure": {"cell": {"a": 10.312, "b": 5.971, "c": 4.773, "beta": 110.72}, "sites": [["Mg", "4i", 0.2754, 0, 0.8456], ["V", "2a", 0, 0, 0], ["V", "4h", 0, 0.27, 0.5], ["O", "4i", 0.1065, 0, 0.4006], ["O", "4i", 0.3961, 0, 0.5834], ["O", "8j", 0.1165, 0.2238, 0.8932]], "relaxed_in": "r²SCAN+U (U = 1 eV on V)", "starting_structure": "a calculated one from the Alexandria database"}, "values": {"static_permittivity": 24.7, "electronic_permittivity": 4.54, "ionic_permittivity": 20.2, "refractive_index": 2.13, "principal_refractive_indices": [1.86, 2.208, 2.302], "birefringence": 0.441, "reflectance_below_the_gap": 0.131, "electronic_polarisability_Å3_per_formula_unit": 17.8, "static_permittivity_tensor": [[11.4, 0, -1.4], [0, 19.5, 0], [-1.4, 0, 43.2]], "electronic_permittivity_tensor": [[3.5, 0, -0.27], [0, 4.88, 0], [-0.27, 0, 5.26]], "born_charges_e": [{"site": "Mg", "mean": 2.46, "tensor": [[2.88, 0, 0.28], [0, 2.02, 0], [0.69, 0, 2.48]]}, {"site": "V1", "mean": 4.91, "tensor": [[3.21, 0, -1.48], [0, 4.2, 0], [-2.05, 0, 7.31]]}, {"site": "V2", "mean": 4.46, "tensor": [[2.08, 0, -0.19], [0, 5.69, 0], [0.2, 0, 5.62]]}, {"site": "O1", "mean": -2.4, "tensor": [[-1.38, 0, 0.23], [0, -2.21, 0], [0.2, 0, -3.61]]}, {"site": "O2", "mean": -2.21, "tensor": [[-1.76, 0, 0.38], [0, -3.43, 0], [0.37, 0, -1.44]]}, {"site": "O3", "mean": -2.38, "tensor": [[-1.71, -0.48, 0.02], [-0.32, -2.08, 0.79], [-0.22, 0.51, -3.35]]}], "infrared_active_frequencies_cm-1": [164, 227, 228, 251, 272, 300, 323, 334, 342, 365, 452, 453, 498, 524, 566, 629, 650, 676], "permittivity_that_each_adds": [3.84, 0.01, 5.93, 0.32, 0.11, 3.32, 2.59, 0.44, 1.22, 0.19, 0.77, 0.08, 0.06, 0.1, 0.83, 0.11, 0.06, 0.17], "other_optical_frequencies_cm-1": [165, 216, 232, 247, 265, 281, 329, 374, 388, 396, 446, 466, 491, 558, 629, 638, 695, 711], "highest_polar_longitudinal_frequency_cm-1": 846}, "ground_state": {"method": "r²SCAN+U", "program": "dft", "energy_above_hull_meV_per_atom": 55, "magnetic_order": "antiferromagnetic"}, "notes_on_the_results": {"notes": ["Of the 20.2 that the ions add to the mean permittivity, 5.93 comes from the vibration at 228 cm⁻¹ (kinetic energy 54% O, 30% Mg and 16% V), 3.84 from that at 164 cm⁻¹ (86% V) and 3.32 from that at 300 cm⁻¹ (55% O and 38% Mg). The polar vibrations' mean frequency, weighted by what each adds and taken over inverse squares, is 240 cm⁻¹.", "The lowest optical vibration's kinetic energy is 86% V, and the highest one's 95% O.", "Where the gap without exact exchange is narrow or closed, as it is here, HSE06's electronic permittivity can be far off.", "The structure's symmetry forbids piezoelectricity.", "For comparison, the crystal was relaxed again and calculated wholly in PBEsol, with a U of 2.4 eV on V. Its volume there is 1.1% smaller. Its gap on the k-mesh is then 0.84 eV. That gives a mean electronic permittivity of 5.69 and a static one of 23.8, with the lowest vibration at 170 cm⁻¹. That relaxation, and any run in PBEsol with phonons or Berry phases, count in this record's times, but not in its values.", "The remaining notes are on the crystal's structure and ground state.", "The crystal's relaxation began in space group P2 with 26 atoms in the primitive cell, and ended within 0.03 Å of the higher symmetry of space group C2/m.", "Another structure of this formula, one from the Materials Project in space group P31c, lies 12 meV per atom below the crystal.", "Relaxing the crystal in its magnetic order failed or led to another order, so its structure is not its own minimum."]}, "run_times": {"this_property": ["r²SCAN+U finite-difference Γ-point phonons with their ground state (26 atoms, 96 k-points, spin-polarised): 12 min on 16 vCPUs (AMD EPYC).", "r²SCAN+U single point with Berry-phase polarisation, 40 runs (26 atoms, 224 k-points, spin-polarised): 27 s to 3.6 min each on 16 vCPUs, summing to 63 min.", "HSE06 single point (26 atoms, 30 k-points, spin-polarised): 5.9 min on 16 vCPUs (AMD EPYC).", "HSE06 DFPT permittivity and Born charges with their ground state (26 atoms, 30 k-points, further k-points of its own for the field's response, spin-polarised): 5.9 min on 32 vCPUs (AMD EPYC).", "PBEsol+U single point, 5 runs (spin-polarised): from 10 s (52 atoms, 16 k-points) to 43 s (52 atoms, 90 k-points) on 16 vCPUs, summing to 1.9 min.", "PBEsol+U search for the lowest filling of the orbitals (52 atoms, 8 k-points, spin-polarised, light settings): 2.1 min on 16 vCPUs (Intel Xeon).", "PBEsol+U relaxation (52 atoms, 48 k-points, spin-polarised, 9 steps): 88 s on 16 vCPUs (Intel Xeon).", "PBEsol+U single point with band energies, 3 runs (26 atoms, 160 k-points, spin-polarised): from 27 s (bands at 59 k-points) to 75 s (bands at 281 k-points) on 16 vCPUs, summing to 2.3 min.", "PBEsol+U DFPT Γ-point phonons, permittivity and Born charges with their ground state (26 atoms, 96 k-points, further k-points of its own for the field's response, spin-polarised): 4.1 min on 16 vCPUs (AMD EPYC).", "Together these used 28 vCPU-hours."]}}